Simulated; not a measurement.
{"formula": "Sb2Te3", "space_group": "R-3m", "property": "the electronic and static permittivities, Born charges and optical vibrations at Γ", "method": {"name": "the dielectric response, starting from the crystal as relaxed in r²SCAN+rVV10", "program": "our DFT code", "as_run": ["Our DFT code calculated the response to a field by perturbation theory in r²SCAN, and the vibrations at Γ from displacements in r²SCAN+rVV10, for the relaxed crystal."], "in_general": "Perturbation theory gives the electronic permittivity and, except in most magnets, the Born charges. Where it can't take the ground state's functional, another stands in. Harmonic vibrations give the ions' part. Against measurements, r²SCAN's electronic permittivity was typically 5% off (HSE06's 2%), at worst 31% high or 66% low, and the top frequency 3%. Across 120 crystals, r²SCAN's static permittivity was typically 4% off below 20, and 21% above. Our DFT code gives the electrons' response and force constants. A repeat uses VASP. Our own scripts take slopes where runs give only forces or Berry phases, impose symmetry and sum rules, find the modes, and apply Gonze and Lee's formulas.", "caveats": ["In our tests r²SCAN's ε∞ was 7% above measurement in GaAs, but 29% in Cu₂O, whose band edge has d states."]}, "notes": ["Our DFT code calculated the response to a field by perturbation theory in r²SCAN, and the vibrations at Γ from displacements in r²SCAN+rVV10, for the relaxed crystal."], "caution": "Some of these results are doubtful; see the notes after them.", "values": {"electronic_permittivity": null, "static_permittivity": null, "refractive_index": null, "birefringence": null, "lowest_optical_vibration_at_Γ_in_cm⁻¹": null, "highest_vibration_at_Γ_without_the_longitudinal_shift_in_cm⁻¹": null, "highest_vibration_at_Γ_with_the_longitudinal_shift_in_cm⁻¹": null}, "structure": {"cell": {"a": 4.284, "c": 31}, "sites": [["Sb", "6c", 0, 0, 0.3971], ["Te", "3a", 0, 0, 0], ["Te", "6c", 0, 0, 0.2148]], "relaxed_in": "r²SCAN+rVV10", "starting_structure": "a measured one from the Crystallography Open Database"}, "notes_on_the_results": {"notes": ["This tool's values are printed only as calculated, and are too unsure to count as results. In r²SCAN+rVV10 the least direct gap is only 0.29 eV, which is under the limit that we set for relying on the response to a field.", "Electronic permittivity ε∞, with the ions held: 44.56 in the plane of a and b and 25.51 along c, with a mean of 38.21. Well below the gap and above the vibrations, the mean gives a refractive index of 6.181, and the birefringence is 1.625, with the lower index for a field along c. In r²SCAN, whose gaps are usually too narrow, the least direct gap is only 0.29 eV, so the index and the figures that follow from it may be too large. In our tests r²SCAN's ε∞ was 7% above measurement in GaAs, but 29% in Cu₂O, whose band edge has d states.", "Born charges in e, as means over directions: Sb +7.14 (principal values +3.16, +9.13 and +9.13), Te1 −5.92 (principal values −6.69, −6.69 and −4.37), Te2 −4.18 (principal values −5.78, −5.78 and −0.97).", "Static permittivity, with the ions free and the cell held: 217 in the plane of a and b and 30.9 along c, with a mean of 155. Of the 117 that the ions add to the mean, 115 comes from the vibration at 62 cm⁻¹ (kinetic energy 61% Sb and 39% Te). The polar vibrations' mean frequency, weighted by what each adds and taken over inverse squares, is 63 cm⁻¹.", "Optical vibrations at Γ, without the longitudinal shift, in cm⁻¹: 47 (×2), 62* (×2), 70, 103* (×2), 112*, 114 (×2), 156*, 173. Those marked * are infrared-active. The lowest one's kinetic energy is 58% Sb and 42% Te, and the highest one's 64% Sb and 36% Te. With the field that a long polar wave brings, the polar vibrations reach 164 cm⁻¹ at most, so the highest frequency is still the 173 of one that isn't polar."], "on_the_method": {"caveats": ["This tool's values are printed only as calculated, and are too unsure to count as results.", "In r²SCAN, whose gaps are usually too narrow, the least direct gap is only 0.29 eV, so the index and the figures that follow from it may be too large."]}}, "run_times": {"this_calculation": ["Our DFT code, r²SCAN+rVV10 finite-difference Γ-point phonons with their ground state (5 atoms, 338 k-points): 3.6 min on 16 vCPUs (Intel Xeon).", "Our DFT code, r²SCAN DFPT permittivity and Born charges with their ground state, 2 runs (5 atoms): 59 min (338 k-points, 12,544-point non-uniform k-mesh for the field's response in a reduced basis) and 61 min (968 k-points, 14,400-point non-uniform k-mesh for the field's response in a reduced basis) on 32 vCPUs (AMD EPYC).", "Together these used 65 vCPU-hours."]}}